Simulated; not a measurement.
{"step": "CoCl2* → CoCl* + Cl*", "covered_by": "N(CH3)2*, 4 in the cell, or 3.6 a nm²", "face": "CoSi₂(111)", "about": "Part of a network of reactions for the thermal atomic layer deposition of CoSi2 on itself. The slab was cut from the crystal at rev-vdW-DF2's lattice (a = 5.349 Å), and is 10.7 Å thick, with its lowest 50% of atoms held and Si outermost. In rev-vdW-DF2 it had the lowest surface energy of 18 endings of 9 low-index faces that aren't polar, each in its smallest cell, at chemical potentials midway between those of the film's equilibria with its two neighbouring solids. In rev-vdW-DF2's tests of this slab with Cl, CO and an adatom, a finer k-mesh than the energies' moved an energy of adsorption by up to 0.02 eV (1.6%), a wider cell (where the site was the same) by 0.01 eV (1.2%), and more held layers by 0.09 eV (7.5%), where the percentages are of those energies' mean size.", "method": "Plane-wave PAW DFT in our DFT code. rev-vdW-DF2 made the structures and vibrations, from starts that learned potentials proposed, and r²SCAN+rVV10, optB88-vdW and RPBE are single points on those structures. optB88-vdW is close kin to rev-vdW-DF2, so their agreement shows little. RPBE has no dispersion, so it binds large fragments too weakly, to the slab and to each other. A star marks what is adsorbed. Energies are electronic, with no zero-point energy unless they say so. PET-MAD ran with D3 dispersion. The slab is Co36Si72, with its lowest 54 atoms held, in a cell of 1.12 nm² by 27.5 Å, with a dipole correction. Its k-mesh is 2×2 shifted for structures and 3×3 shifted for energies, which are extrapolated from a Gaussian smearing of 0.2 eV. Each energy had a search for lower electronic states. rev-vdW-DF2's also tested for a magnet, and the other methods have spin only where it found one. In a bond or a structure the slab's atoms are marked (s) and the layer's (l), and z is from the slab's highest atom under the layer alone. Atoms count as bonded within 1.22 times the sum of their covalent radii plus 0.1 Å, and hollows of different stacking aren't told apart. Wavenumbers are with the slab held still, so by the reduced mass the stretch of a bond to one of its atoms is too low, by up to about half where that atom is much the lighter. The layer is held still too, so the stretch of a heavy atom's bond to one of its light atoms can be several times too low. The layer's copies are spectators, and whatever the equation names is added to them. Every structure has that same count, which stay whole on the slab but are arranged anew, and its energy is taken against the layer alone, as its own search arranged it, which needn't be the lowest way. What is added can squeeze the spectators into the rest of a small cell, which can cost more than on a wide face at this coverage. Only a metal atom that is added, bare or in a complex, may bond to spectators, and not if one of its ligands is their like. Any other bond to one counts as another species, and so as another step. Whether such a layer would form, or last at a process's temperature, isn't tested here. Each reactant and product is at its lowest found, in a cell of its own with the whole layer. But CoCl2* was sought by landing the free molecule, so a lower form may lie behind a barrier. A path may pass through such a form, and the values still count from the given one.", "the_layer_alone_in_rev-vdW-DF2": {"copies_by_their_bonds": {"N to 1 Co and 1 Si": 4}}, "search": "The learned potential PET-MAD began 18 scans and 40 guesses with the bonds half made, tried tops in 64 further arrangements of the spectators, and refined the lowest. DFT tried 3 of its lowest paths, and a lower one may exist. Moves between sites, of the spectators too, are taken to be faster than the step.", "known_errors": ["Against 15 barriers of small molecules on Ru, Rh, Ir and NiAl, derived from measurements (three are those of functionals that match molecular beams, one of them RPBE), the mean absolute error was 0.41 eV (46% of the mean size) in rev-vdW-DF2, 0.50 (55%) in r²SCAN+rVV10, 0.35 (39%) in optB88-vdW and 0.16 (18%) in RPBE. On average rev-vdW-DF2 put the 7 from the gas 0.56 eV (77%) too low, the 5 splittings on the surface 0.29 eV (31%) too low and the 3 recombinations 0.28 eV (22%) too high. In rev-vdW-DF2, 29 differences between them of over 0.2 eV (0.87 on average) were 58% off, and 86% had the right sign. So rev-vdW-DF2 missed our pass mark (0.2 eV and 25%, with differences under 50% off and 85% right in sign). RPBE met it. Trends between faces are barely tested. No measured case had a halogen, a precursor or a large ligand, or was on Mo or a silicide.", "In all 26 whole reactions that were checked against tabulated enthalpies (of metal halides, carbonyls and RuO₄), all four methods put the way from the gaseous precursor to the film too far uphill, by a mean 1.6 to 1.9 eV a molecule (47% to 57% of the mean size). Their spread doesn't show this error, and how it's shared among the steps is unknown.", "That check is of clean faces. Among spectators only two values were checked, water's binding among O on Ru and CO's barrier to burning among O on Rh (with 0.44 of a layer, against the measured 0.5), and the mean absolute error was 0.18 eV (20% of the mean size) in rev-vdW-DF2, 0.33 (37%) in r²SCAN+rVV10, 0.18 (21%) in optB88-vdW and 0.27 (30%) in RPBE. These are too few for a pass.", "A lower arrangement may exist. A fragment that is no step's reactant has seldom had such a start.", "Of 161 random states and tops on covered faces, a search twice as long from another seed found one lower by over 0.1 eV for 29 (18%), by 1.12 eV at most, and only a higher one for 25. It found one for 1 of the 2 that had none.", "In 14 random cases with no spin in the narrower cells, VASP's r²SCAN+rVV10 gave the saddles' heights over their two ends within 0.008 eV of this program's on average (1.0% of their mean size), and 0.04 eV at worst."], "outcome": "The top is a saddle that was converged on DFT's forces, with a negative curvature along its mode. DFT relaxations from its two sides gave the structures before and after it. Those could stop at 0.05 eV/Å, so either may be a shelf and no true minimum.", "top_above_the_reactants_eV": {"covered": {"rev-vdW-DF2": 0.41, "r²SCAN+rVV10": 0.56, "optB88-vdW": 0.36, "RPBE": 0.3, "range": "0.26 eV, 64% of their mean size (0.20 eV without RPBE)"}, "clean": {"rev-vdW-DF2": 0.24, "r²SCAN+rVV10": 0.3, "optB88-vdW": 0.26, "RPBE": 0.31}}, "top_above_the_free_molecule_eV": {"covered": {"rev-vdW-DF2": -3.02, "r²SCAN+rVV10": -2.26, "optB88-vdW": -2.94, "RPBE": -1.32, "range": "1.70 eV, 71% of their mean size (0.76 eV without RPBE)", "signs": "agree"}, "clean": {"rev-vdW-DF2": -3.31, "r²SCAN+rVV10": -2.69, "optB88-vdW": -3.11, "RPBE": -2.06}}, "top_above_the_products_eV": {"covered": {"rev-vdW-DF2": 1.0, "r²SCAN+rVV10": 1.22, "optB88-vdW": 1.02, "RPBE": 1.09, "range": "0.22 eV, 20% of their mean size (0.22 eV without RPBE)"}, "clean": {"rev-vdW-DF2": 0.3, "r²SCAN+rVV10": 0.37, "optB88-vdW": 0.3, "RPBE": 0.36}}, "reaction_energy_eV": {"covered": {"rev-vdW-DF2": -0.59, "r²SCAN+rVV10": -0.66, "optB88-vdW": -0.66, "RPBE": -0.79, "range": "0.20 eV, 30% of their mean size (0.07 eV without RPBE)", "signs": "agree"}, "clean": {"rev-vdW-DF2": -0.06, "r²SCAN+rVV10": -0.07, "optB88-vdW": -0.04, "RPBE": -0.05}}, "rise_of_the_top_from_the_clean_face_eV": {"rev-vdW-DF2": 0.3, "r²SCAN+rVV10": 0.42, "optB88-vdW": 0.17, "RPBE": 0.74, "range": "0.57 eV, 140% of their mean size (0.25 eV without RPBE)", "signs": "agree"}, "entrance": "PET-MAD pressed the molecule through the layer onto the slab and lifted it off in several ways, and DFT relaxed only the highest point of the lowest one or two, with the height of its centre held and springs that keep its bonds from stretching far, which can raise it. A point whose layer then moved by over 0.8 Å is passed over, so the easiest way in may be lower. It lay 4.8 Å from the slab, and at -1.04 eV against the free molecule in rev-vdW-DF2. So no clear barrier over the gas was seen, but the potential may hide one further in.", "rates": {"about": "By transition-state theory, at kT/h over the highest in free energy of the top and the two sides, with no tunnelling, diffusion or count of equivalent paths. Where two fragments meet, a constant is per site, and is to be multiplied by both coverages. The adsorbate's atoms vibrate harmonically on a rigid slab, with imaginary modes and those under 50 cm⁻¹ raised to that, which understates the entropy of what is loosely bound. They leave out the layer's own vibrations and the entropy of its arrangements.", "°C": [200, 300, 400], "forward": {"rev-vdW-DF2_zero_point_change_to_the_top_eV": -0.02, "rev-vdW-DF2_prefactor_over_the_top_at_300_°C_per_s": "7.6e+12", "log10_rate_constant_per_s": {"rev-vdW-DF2": [8.7, 9.4, 10.0], "r²SCAN+rVV10": [7.1, 8.1, 8.8], "optB88-vdW": [9.1, 9.8, 10.3], "RPBE": [9.8, 10.4, 10.8], "range": [2.7, 2.3, 2.0], "range_without_RPBE": [2.0, 1.7, 1.5]}}, "backward": {"rev-vdW-DF2_zero_point_change_to_the_top_eV": -0.01, "rev-vdW-DF2_prefactor_over_the_top_at_300_°C_per_s": "3.8e+12", "log10_rate_constant_per_s": {"rev-vdW-DF2": [2.0, 3.9, 5.2], "r²SCAN+rVV10": [-0.3, 1.9, 3.5], "optB88-vdW": [1.8, 3.7, 5.0], "RPBE": [1.1, 3.1, 4.5], "range": [2.3, 2.0, 1.7], "range_without_RPBE": [2.3, 2.0, 1.7]}}, "from_the_gas": {"about": "Of an ideal gas that is trapped at every collision, and then either leaves or takes this step, on 15 sites a nm². It assumes a free way to where the path begins, which may be a ready hole in the layer, so the real chance may be orders of magnitude lower.", "collisions_per_site_and_s_at_10_Pa": [7100.0, 6400.0, 5900.0], "log10_chance_per_collision_if_the_way_in_is_free": {"rev-vdW-DF2": [0.0, 0.0, 0.0], "r²SCAN+rVV10": [0.0, 0.0, 0.0], "optB88-vdW": [0.0, 0.0, 0.0], "RPBE": [0.0, 0.0, 0.0], "range": [0.0, 0.0, 0.0], "range_without_RPBE": [0.0, 0.0, 0.0]}}}, "in_rev-vdW-DF2": {"apart": {"CoCl2*": "Co to 3 Co and 4 Si; Cl to 1 Si", "CoCl*": "Co to 3 Co and 4 Si", "Cl*": "Cl to 1 Si"}, "along_the_path": {"before": {"eV_against_the_top_on_the_structures_mesh": -0.31, "parting_Co1–Cl2_Å": 2.29, "bonded": "Co to 3 Co and 4 Si; Cl to 1 Si (×2)"}, "top": {"eV_against_the_top_on_the_structures_mesh": 0.0, "parting_Co1–Cl2_Å": 2.63, "bonded": "Co to 3 Co and 4 Si; Cl to 1 Co and 1 Si"}, "after": {"eV_against_the_top_on_the_structures_mesh": -0.27, "parting_Co1–Cl2_Å": 3.44, "bonded": "Co to 3 Co and 4 Si; Cl to 1 Co and 1 Si"}}, "at_the_top": {"bonds_to_the_slab_Å": {"Co1–Si(s)": [2.29, 2.34, 2.35, 2.4], "Co1–Co(s)": [2.52, 2.67, 2.71], "Cl2–Co(s)": [2.42], "Cl2–Si(s)": [2.71]}, "own_bonds_Å": {"Co1–Cl2": 2.63, "Co1–Cl3": 2.2}, "bader_charge_e": -0.99, "bader_charges_e": {"Co1": 0.1, "Cl2": -0.52, "Cl3": -0.57}, "work_function_eV": {"the_layer_alone": 3.21, "with_it": 4.08}, "wavenumbers_cm-1": "79i 59 83 145 155 173 182 196 331", "to_the_nearest_spectators_Å": ["Cl2–H(l) 2.42", "Cl2–C(l) 3.22", "Cl3–C(l) 3.65"], "structure_Å": "Co1 0.00 0.00 0.72; Cl2 1.85 -1.62 1.67; Cl3 -0.72 0.60 2.71; Si(s) -0.08 -0.01 -1.61; Co(s) -1.94 -1.12 -0.79; Co(s) 1.80 -1.07 -0.69; Co(s) -0.05 2.18 -0.82; Si(s) -0.13 -2.26 -0.07; Si(s) -1.92 1.09 -0.07; Si(s) 1.79 1.17 -0.10; H(l) 3.78 -0.16 1.65; C(l) 1.45 -4.59 2.83; C(l) -4.15 -0.56 2.25"}}, "run_times": ["a search for a fragment's layers with the learned potential PET-MAD (189 atoms): 5,840 s on 16 vCPUs (AMD EPYC).", "anneals by molecular dynamics, and relaxations with a learned potential, and not DFT (144 atoms): 57 s on one shared H100.", "relaxations with a learned potential, and not DFT (144 atoms): 1 s on one shared H100.", "rev-vdW-DF2 relaxation of a slab in our DFT code, 5 runs (144 atoms): 57 to 178 s each on 16 vCPUs (AMD EPYC, Intel Xeon).", "rev-vdW-DF2 single point on a slab in our DFT code, with a search for lower electronic states, 4 runs (144 to 147 atoms): 56 to 1,370 s each on 16 vCPUs (Intel Xeon).", "a search for a fragment's poses with the learned potential PET-MAD (111 atoms): 1,272 s on 16 vCPUs (AMD EPYC).", "a search for a step's saddles with the learned potential PET-MAD, 2 runs (111 to 147 atoms): 918 to 2,809 s each on 16 vCPUs (AMD EPYC).", "a search for a fragment's poses among spectators with the learned potential PET-MAD (147 atoms): 1,635 s on 16 vCPUs (AMD EPYC).", "rev-vdW-DF2 search for a saddle and its ends in our DFT code, with the learned potential PET-MAD choosing the steps (147 atoms): 1,377 s on 16 vCPUs (AMD EPYC).", "r²SCAN+rVV10 single point on a slab in our DFT code, with a search for lower electronic states, 2 runs (144 to 147 atoms): 160 to 201 s each on 16 vCPUs (AMD EPYC).", "optB88-vdW single point on a slab in our DFT code, with a search for lower electronic states, 2 runs (144 to 147 atoms): 70 to 83 s each on 16 vCPUs (AMD EPYC, Intel Xeon).", "RPBE single point on a slab in our DFT code, with a search for lower electronic states, 2 runs (144 to 147 atoms): 48 to 70 s each on 16 vCPUs (AMD EPYC).", "rev-vdW-DF2 force constants of an adsorbate by finite differences in our DFT code (147 atoms): 309 s on 16 vCPUs (AMD EPYC)."]}